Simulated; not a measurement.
{"what": "The passage of one Cu atom through monolayer 1H-MoS₂ with no defect.", "series": ["Metals through monolayer 1H-MoS₂ with no defect (the metal changes)", "Cu through monolayer 1H-MoS₂ with no defect, under biaxial tension (the strain changes)", "Cu through openings in monolayer 1H-MoS₂ (the opening changes)", "Cu through sheets with no defect (the sheet changes)"], "method": "Plane-wave PAW DFT in our DFT code, with a smooth cutoff about 450 eV, Gaussian smearing of 0.01 eV, a dipole correction and a search for lower electronic states at each minimum and top. Structures, and every value that names no other method, are from r²SCAN+rVV10 on Γ alone, at its own lattice constant. The values of HSE06+rVV10, rev-vdW-DF2, RPBE are single points at those structures, and not their own minima or saddles. HSE06's rVV10 has our DFT code's own fitted damping. RPBE has no dispersion. Each value under energies includes the change that r²SCAN+rVV10 gave on a Γ-centred 3×3 k-mesh. The periodic cell is neutral, with one guest, and the sheet free-standing, with no substrate, metal film or field. Energies are static, with no zero-point or thermal terms, and with collinear spin and no spin–orbit coupling.", "search": "The learned potential PET-MAD-S 1.6 proposed the structures: it dropped the atom on up to ten spots of each face (or of one, where they're alike) and put it at 16 random places in the sheet, all within 2.4 Å of the cell's middle, and relaxed 9 ways through, of which 2 had their minima relaxed in DFT. The minima and tops given here were then relaxed in r²SCAN+rVV10, with every atom free and the cell fixed, the tops by a climbing elastic band. The atom was also dropped on any of the usual sites that those lacked in r²SCAN+rVV10 itself. The path is the lowest over all those hops, which may be joined through copies by symmetry. Hops that looked far lower than the highest weren't climbed. No path was tried on which the atom stays behind in place of one of the sheet's, so a lower route may exist.", "lab_check": "The barriers are unchecked, as we found no measured one for a metal's passage through a known opening. Against related measurements, mostly on supported sheets or bulk crystals, r²SCAN+rVV10 missed two of our marks. Taking a top under the free atom's energy plus 0.3 eV as passable, it gave 4 of 5 reported outcomes (3 of them inferred with DFT's help), but not the only one that was blocked, Au at bilayer silica. For K on graphene it gave a binding 46% (0.46 eV) stronger, and a height just over 7% lower, than those on graphite, against marks of 25% and 7%. It met our marks on 6 bond lengths in graphene's holes (1.2% off on average; 4 are EXAFS fits of N-doped carbon powders) and on adatoms' sites and magnetism (5 of 6 right, but not Co's site).", "known_errors": "The search can miss a lower path or minimum. A second one, with other random starts and twice the effort, moved 5 of 58 random cases' barriers by over 0.1 eV: one down by 0.4 eV (53%), and four up by 8 to 14%. Another learned potential led DFT to a barrier over 0.1 eV lower in 2 of 27 (by 4 to 5%), and to such a deeper minimum in 1 of 28 (by 7% of its binding). Cells about twice as large moved 10 barriers by 0.05 eV on average (1.5% of their mean, but 45% of the smallest), and their binding energies by up to 7%, though the cases that depend most on the k-mesh weren't among them. In 4 cases VASP, on the same structures, differed by up to 0.02 eV in the barrier (at most 8%) and up to 0.13 eV in the binding energy (29% of that one).", "definitions": "A minimum counts if the guest has pulled none of the sheet's atoms from its place, or else only where no other was found. A landing is the lowest such one that an atom dropped from that side relaxed into, which can lie within the sheet, or at which the proposed paths stopped at over 2.1 Å from the middle on that side, if the way from there has the same top. A barrier is the path's top over that landing, so it leaves out the energy to get away again afterwards. The binding energy is the free atom's and the empty sheet's, less that of the deepest minimum that counts, which needn't lie on the path. A height is over the sheet's middle plane, as that lies about the atom. The solid metal is fcc Cu.", "empty_sheet": {"cell": "Mo27S54", "unstrained_lattice_constant_A": 3.172, "faces_are_alike": true, "widest_straight_channel_radius_to_the_nuclei_A": 1.83, "cell_moment_muB": {"r²SCAN+rVV10": 0.0, "HSE06+rVV10": 0.0, "rev-vdW-DF2": 0.0, "RPBE": 0.0}, "highest_filled_and_lowest_empty_level_from_the_upper_vacuum_eV": {"r²SCAN+rVV10": [-6.17, -4.39], "HSE06+rVV10": [-6.45, -4.27]}}, "free_atom_moment_muB": {"r²SCAN+rVV10": 1.0, "HSE06+rVV10": 1.0, "rev-vdW-DF2": 1.0, "RPBE": 1.0}, "energies": {"barrier_from_above_eV": {"r²SCAN+rVV10": 4.06, "HSE06+rVV10": 4.09, "rev-vdW-DF2": 4.16, "RPBE": 4.48}, "binding_energy_eV": {"r²SCAN+rVV10": 1.78, "HSE06+rVV10": 1.37, "rev-vdW-DF2": 1.36, "RPBE": 0.78}, "top_over_the_free_atom_eV": {"r²SCAN+rVV10": 2.28, "HSE06+rVV10": 2.72, "rev-vdW-DF2": 2.81, "RPBE": 3.7}, "deepest_minimum_over_the_solid_metal_eV": {"r²SCAN+rVV10": 2.36}, "top_over_the_solid_metal_eV": {"r²SCAN+rVV10": 6.41}}, "agreement": {"barrier_from_above": "The 4 functionals span 0.42 eV (10% of r²SCAN+rVV10's value), and agree on the sign.", "binding_energy": "The 4 functionals span 1.00 eV (56% of r²SCAN+rVV10's value), and agree on the sign.", "top_over_the_free_atom": "The 4 functionals span 1.42 eV (62% of r²SCAN+rVV10's value), and agree on the sign."}, "rates": {"about": "log₁₀ of the passages a second of an atom at the upper landing, by Arrhenius's law with an assumed, and not calculated, attempt frequency of 10¹³ per second. It leaves out getting away on the far side, and the atom's leaving by easier ways.", "at_100_C": {"r²SCAN+rVV10": -41.8, "HSE06+rVV10": -42.2, "rev-vdW-DF2": -43.2, "RPBE": -47.5, "spread_in_decades": 5.7}, "at_400_C": {"r²SCAN+rVV10": -17.4, "HSE06+rVV10": -17.6, "rev-vdW-DF2": -18.1, "RPBE": -20.5, "spread_in_decades": 3.1}}, "landing_from_above": {"height_A": 2.74, "nearest_neighbours_A": {"S": [2.22, 2.22, 2.22], "Mo": [2.75]}, "guest_hirshfeld_moment_muB": 0.21, "guest_bader_charge_e": 0.48, "largest_move_of_a_sheet_atom_A": 0.08, "cell_moment_muB": {"r²SCAN+rVV10": 1.0, "HSE06+rVV10": 1.0, "rev-vdW-DF2": 1.0, "RPBE": 1.0}, "highest_filled_and_lowest_empty_level_from_the_upper_vacuum_eV": {"r²SCAN+rVV10": [-4.44, -4.25], "HSE06+rVV10": [-4.53, -4.06]}}, "top_of_the_path": {"height_A": 0.0, "nearest_neighbours_A": {"Mo": [2.21, 2.23, 2.24], "S": [2.36, 2.36, 2.4, 2.4, 2.5, 2.5]}, "guest_hirshfeld_moment_muB": 0.12, "guest_bader_charge_e": 0.32, "largest_move_of_a_sheet_atom_A": 0.45, "cell_moment_muB": {"r²SCAN+rVV10": 1.0, "HSE06+rVV10": 1.0, "rev-vdW-DF2": 1.0, "RPBE": 1.0}, "highest_filled_and_lowest_empty_level_from_the_upper_vacuum_eV": {"r²SCAN+rVV10": [-5.37, -4.92], "HSE06+rVV10": [-5.85, -4.71]}, "energy_of_bending_the_sheet_alone_eV": 3.84}, "path": {"about": "From above to below, in r²SCAN+rVV10, without the finer mesh. Energies count from the landing from above, and the images' include the smearing's entropy.", "steps": [{"minimum_eV": 0.0, "height_A": 2.74, "nearest_neighbours_A": {"S": [2.22, 2.22, 2.22], "Mo": [2.75]}}, {"hop": "not climbed, as it looked far lower than the highest"}, {"minimum_eV": 0.21, "height_A": 2.89, "nearest_neighbours_A": {"S": [2.27, 2.27, 2.27]}}, {"hop": "climbed", "top_eV": 4.05, "images_height_A": [2.89, 2.23, 1.38, 0.67, 0.0, -0.82, -1.54, -2.21, -2.89], "images_eV": [0.21, 0.55, 1.6, 2.88, 4.05, 2.58, 1.35, 0.56, 0.21], "images_cell_moment_muB": [1.0, 1.0, 1.0, 1.0, 1.0, 1.0, 1.0, 1.0, 1.0]}, {"minimum_eV": 0.21, "height_A": -2.89, "nearest_neighbours_A": {"S": [2.27, 2.27, 2.27]}}, {"hop": "not climbed, as it looked far lower than the highest"}, {"minimum_eV": 0.0, "height_A": -2.74, "nearest_neighbours_A": {"S": [2.22, 2.22, 2.22], "Mo": [2.75]}}], "higher_paths_tops_eV": [4.41]}, "structures": {"about": "Cartesian positions in Å, from r²SCAN+rVV10, of the guest and of 24 of the sheet's atoms about its way.", "cell": [[14.276, 8.242, 0.0], [-14.276, 8.242, 0.0], [0.0, 0.0, 17.0]], "empty": ["Mo 4.76 -0.92 0.00", "Mo 3.17 1.83 0.00", "S 4.76 0.92 1.56", "S 4.76 0.92 -1.56", "Mo 0.00 1.83 0.00", "S 1.59 0.92 1.56", "S 1.59 0.92 -1.56", "S 0.00 3.66 1.56", "S 0.00 3.66 -1.56", "S 3.17 3.66 1.56", "S 3.17 3.66 -1.56", "Mo 0.00 -3.66 0.00", "Mo -1.59 -0.92 0.00", "S 0.00 -1.83 1.56", "S 0.00 -1.83 -1.56", "Mo 3.17 -3.66 0.00", "Mo 1.59 -0.92 0.00", "S 3.17 -1.83 1.56", "S 3.17 -1.83 -1.56", "S -3.17 -1.83 1.56", "S -3.17 -1.83 -1.56", "Mo -3.17 1.83 0.00", "S -1.59 0.92 1.56", "S -1.59 0.92 -1.56"], "landing_from_above": ["Cu 1.59 -0.92 2.77", "Mo 4.77 -0.90 0.01", "Mo 3.20 1.84 0.01", "S 4.78 0.93 1.57", "S 4.76 0.92 -1.55", "Mo -0.02 1.84 0.01", "S 1.59 0.98 1.61", "S 1.59 0.91 -1.53", "S -0.01 3.68 1.56", "S 0.00 3.66 -1.56", "S 3.18 3.68 1.56", "S 3.18 3.66 -1.56", "Mo 0.01 -3.69 0.01", "Mo -1.60 -0.90 0.01", "S -0.05 -1.86 1.61", "S 0.00 -1.83 -1.53", "Mo 3.16 -3.69 0.01", "Mo 1.59 -0.92 0.02", "S 3.22 -1.86 1.61", "S 3.17 -1.83 -1.53", "S -3.19 -1.83 1.56", "S -3.17 -1.83 -1.56", "Mo -3.18 1.83 0.00", "S -1.61 0.93 1.57", "S -1.59 0.92 -1.55"], "top_of_the_path": ["Cu 0.07 -0.01 0.00", "Mo 4.84 -0.97 0.00", "Mo 3.21 1.85 0.00", "S 4.77 0.90 1.55", "S 4.77 0.90 -1.55", "Mo -0.06 2.21 0.00", "S 1.61 0.93 1.52", "S 1.61 0.93 -1.52", "S -0.02 3.86 1.63", "S -0.02 3.86 -1.63", "S 3.16 3.67 1.55", "S 3.16 3.67 -1.55", "Mo 0.01 -3.70 0.00", "Mo -1.91 -1.06 0.00", "S -0.01 -1.87 1.52", "S -0.01 -1.87 -1.52", "Mo 3.27 -3.71 0.00", "Mo 1.96 -1.16 0.00", "S 3.37 -1.95 1.65", "S 3.37 -1.95 -1.65", "S -3.34 -1.91 1.63", "S -3.34 -1.91 -1.63", "Mo -3.22 1.86 0.00", "S -1.65 0.95 1.53", "S -1.65 0.95 -1.53"]}, "run_times": ["relaxation with r²SCAN+rVV10 in our DFT code (3 atoms): 6 s on 8 vCPUs (AMD EPYC).", "starting structures, relaxed by the learned potential PET-MAD-S 1.6 (81 atoms): 48 s on 4 vCPUs (AMD EPYC).", "r²SCAN+rVV10 relaxations in our DFT code, with searches for lower electronic states, 8 runs (81 to 82 atoms): 88 to 145 s each on 16 vCPUs (AMD EPYC).", "a search for resting places and paths, by the learned potential PET-MAD-S 1.6 (82 atoms): 1,047 s on 8 vCPUs (AMD EPYC).", "r²SCAN+rVV10 climbing elastic band in our DFT code, with a search for lower electronic states at its top, 2 runs (82 atoms): 785 to 810 s each on 16 vCPUs (AMD EPYC).", "single points in our DFT code, with searches for lower electronic states, by r²SCAN+rVV10, rev-vdW-DF2, RPBE, 4 runs (1 to 82 atoms): 31 to 420 s each on 16 vCPUs (AMD EPYC).", "HSE06+rVV10 single point in our DFT code, started from r²SCAN+rVV10's, with searches for lower electronic states, 4 runs (1 to 82 atoms): 22 to 47 s each on one H200.", "single points in our DFT code, with searches for lower electronic states, by r²SCAN+rVV10 (81 atoms): 168 s on 16 vCPUs (AMD EPYC).", "r²SCAN+rVV10 relaxation of the solid metal in our DFT code (1 atoms): 8 s on 8 vCPUs (AMD EPYC)."]}